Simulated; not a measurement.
{"property": "hyperfine couplings of a paramagnetic defect, as ESR and ENDOR would see them", "host": "4H-SiC", "formula": "SiC", "defect": "Ag on a site of Si", "symbol": "Ag_Si", "charge": 1, "spin_S": "1", "lies_on": "the hexagonal site of Si", "method": "Every coupling is calculated by DFT, and not measured, in the plane-wave PAW program VASP 6.6.1 (a patched build), with the tensors as in Szász, Hornos, Marsman and Gali (Phys. Rev. B 88, 075202). Each is under its method's name: the screened hybrid HSE06; DD-PBE0, an unscreened hybrid with a share of 1/ε∞ = 0.151 of exact exchange (with ε∞ from r²SCAN in our DFT code); the meta-GGA r²SCAN; or the GGA PBEsol. With less exact exchange a trapped carrier tends to spread further. The cell has 160 sites, on r²SCAN's lattice from our DFT code, with the Γ point alone, a cutoff of 400 eV and the PAW files Ag_sv_GW, C and Si_GW. The starting structure and the spin came from an earlier search over sites, shapes and spins, in r²SCAN and HSE06 in our DFT code. HSE06 relaxed it at that spin, aiming at forces under 0.05 eV/Å. Each method was then made self-consistent at that one structure and spin, from HSE06's orbitals. To show the one k-point's error, which is probably smaller in the hybrids, PBEsol was also run on a 2×2×2 Monkhorst–Pack mesh. The contact term includes VASP's perturbative term for the core's polarisation at Ag and C, which VASP finds with a GGA's potential in every method. It leaves out the frozen core's polarisation at Si. No zero-field splitting is given, since this method can't give one for spins on heavier atoms or on separate anions. The calculation is scalar-relativistic, with no spin–orbit coupling, and so has no g shift and no orbital term. It has no vibrations either. Nuclear spins, moments and abundances are from EasySpin's table, after Stone (IAEA INDC(NDS)-0658 and 0650).", "lab_check": "For transition-metal guests' own nuclei, the method missed its check against 28 measured couplings: HSE06's median error in a coupling's size was 39%, with 8 within 30%. DD-PBE0's was 39%, r²SCAN's 51% and PBEsol's 48%. Even the 16 d³ and d⁵ ions of V to Fe, which have little orbital moment, were all too small in size in HSE06, by 30 to 57%. The 5 d⁷ and d⁸ ions of Co, Ni and Cu, whose orbital term is left out, were all too large, by 15 to 216%. For nuclei other than transition-metal guests' own, the method passed its check against 73 measured couplings of 45 centres: HSE06's median error in a coupling's size was 7%, with 65 within 30%. DD-PBE0's was 7%, r²SCAN's 10% and PBEsol's 19%. HSE06's median error in 16 measured quadrupole couplings' sizes was 8%, and 58 of 71 centres had the point group of their source's model. Signs weren't checked, and many of the measured values were read from abstracts or from others' tables. Another 8 measured centres have no finished calculation.", "known_error": "In tests in HSE06 on a few centres, the largest coupling of the atom with the most spin changed by up to 7% in a cell twice as large (5 centres, in SiC, AlN, Si₃N₄ and HfO₂), by up to 3% with a higher cutoff and finer grids (9 centres), and by under 1% when relaxed further (10). In the first two of those tests, weaker couplings changed by up to 11% and 6%. All of those were at the Γ point. For five more centres in smaller cells of InGaZnO₄, In₂O₃ and ZnO, three of them at a mean-value point, the higher cutoff and finer grids changed none by over 4%. In narrower gaps the spin reaches further, and the errors are larger: for Se⁺ in Si, in PBEsol, 512 sites on a mesh changed the nearest Si's coupling by about 20%, and a weaker one by over a factor of two. Each PAW file was tested on a few small radicals or free ions, against all-electron X2C in PySCF in the same functional, with the coupling's operator by our own code. Each isotope below has VASP's error in a for the worst test with s-like spin, and for the worst with pure p or d spin, whose a comes from polarisation alone, where there was such a test. Those errors are percentages of the all-electron HSE06 value, and a positive one lies on the side away from zero. With p or d spin, much of r²SCAN's and PBEsol's difference from HSE06 in a is this error in the core's treatment, so b and the atoms' spins compare the functionals more fairly. The field gradients weren't tested in that way. Quadrupole couplings of B, Zn, Ga, Ge and In may be somewhat off. Searching 47 defects again, with three times the random moves, found a state that was over 0.1 eV lower at 5 of their 154 stable charges (3%), all in oxides.", "definitions": "Couplings are for H = S·A·I, with the state's whole spin S, and include the sign of the isotope's magnetic moment. The isotropic part a is the contact term. The axial part b is half of the dipolar principal value of largest size, so an axial tensor has a + 2b along its axis and a − b across it. At g = 2, 28.0 MHz splits a line by 1 mT. Vzz is the electric field gradient's principal value of largest size, and η is |Vxx − Vyy|/|Vzz|. In the methods other than HSE06, b and Vzz are from the principal values whose axes lie nearest to HSE06's. An atom's spin is the net spin, in electrons, of all the space that is nearer to it than to any other atom, so a vacancy's is shared among its neighbours. The parts by angular momentum are those within its PAW sphere, which misses much of a diffuse orbital and can take in some of a neighbour's. Places are in Å from the defect's middle. They and the axes are in the Cartesian frame of the primitive cell below. A small v is a vacancy.", "notes": ["In HSE06, DD-PBE0, r²SCAN and PBEsol the spin has clearly less symmetry than the point group given, so the values there are means over unlike nuclei or directions.", "Spin lies in the d shell of Ag. Except in high-spin d⁵ and octahedral d³, the missing orbital term can change its couplings by up to a factor of three, or even their sign."], "structure_in_HSE06": {"in_words": "One Ag lies on a 4-fold site of Si, with 4 C at 2.12 to 2.15 Å.", "atoms_as_element_x_y_z_spin": ["Ag 0.00 0.00 0.00 0.28", "C 1.75 -0.96 -0.72 0.37", "C 0.01 2.00 -0.71 0.03", "C -1.76 -0.98 -0.72 0.37", "C 0.00 0.02 2.15 0.45"]}, "spin_on_all_atoms_by_element": {"HSE06": {"Ag": 0.28, "C": 1.59, "Si": 0.13}, "DD-PBE0": {"Ag": 0.29, "C": 1.56, "Si": 0.15}, "r²SCAN": {"Ag": 0.29, "C": 1.59, "Si": 0.12}, "PBEsol": {"Ag": 0.3, "C": 1.51, "Si": 0.19}, "PBEsol on the mesh": {"Ag": 0.31, "C": 1.49, "Si": 0.2}}, "isotopes": {"¹⁰⁷Ag": {"I": "1/2", "γ/2π_MHz/T": -1.731, "natural_abundance_percent": 51.839, "tests_on_radicals": {"with pure d spin": {"all_electron_a_in_HSE06_MHz": 108, "VASP's_error_percent": {"HSE06": 2}}, "with s-like spin": {"all_electron_a_in_HSE06_MHz": -1759, "VASP's_error_percent": {"HSE06": 1, "r²SCAN": 1, "PBEsol": 0}}, "VASP's_error_in_b_in_HSE06_percent": 1}}, "¹³C": {"I": "1/2", "γ/2π_MHz/T": 10.708, "natural_abundance_percent": 1.07, "tests_on_radicals": {"with s-like spin": {"all_electron_a_in_HSE06_MHz": 288, "VASP's_error_percent": {"HSE06": 1, "r²SCAN": 9, "PBEsol": 5}}, "with pure p spin": {"all_electron_a_in_HSE06_MHz": 83.2, "VASP's_error_percent": {"HSE06": 5, "r²SCAN": 40, "PBEsol": 19}}, "VASP's_error_in_b_in_HSE06_percent": 3}}, "²⁹Si": {"I": "1/2", "γ/2π_MHz/T": -8.465, "natural_abundance_percent": 4.6832, "tests_on_radicals": {"with s-like spin": {"all_electron_a_in_HSE06_MHz": -416, "VASP's_error_percent": {"HSE06": 1, "r²SCAN": -5, "PBEsol": 2}}, "with pure p spin": {"all_electron_a_in_HSE06_MHz": -145, "VASP's_error_percent": {"HSE06": 3, "r²SCAN": -15, "PBEsol": 8}}, "VASP's_error_in_b_in_HSE06_percent": -1}}}, "about_the_shells": "No symmetry was imposed on the runs. The approximate point group has those of the crystal's operations that keep the nearby atoms within 0.07 Å (0.2 Å in a flexible network, if its bonds match), and the main spins and their couplings within 15%, in HSE06 or on a mesh if one was run. Spins and tensors are averaged over it, since the supercell and its k-point often have less symmetry than the defect. Where they split like nuclei by more than that, the group found is too low. A shell is the nuclei of one element that lie about as far from the defect's middle and whose principal values match within about 5% of the largest, by symmetry or by chance. Its values are their mean, and its place, neighbours and axis are those of one of them. Only the defect's own atoms, those with the most spin and the most strongly coupled are given, and none that lies nearly as close to the defect's image in the next cell. The values are for one frozen structure, whose spin can be gathered on fewer atoms than ESR finds. A real centre that hops or tunnels between like distortions shows their average, and one on another of the host's sites may differ. This centre's point group is instead that of a tighter relaxation in our DFT code. Its atoms' places here fit that group too, but its main spins or their tensors depart from it by over 15%, so their means are rougher than usual.", "approximate_point_group": "Cs", "shells": [{"nucleus": "¹⁰⁷Ag", "count": 1, "role": "the defect's own", "place_Å": "0.00 0.00 0.00", "from_the_nearest_atom_with_the_most_spin_Å": 2.15, "neighbours": "4 C at 2.12 to 2.15 Å", "spin_on_each_atom": {"HSE06": 0.285, "DD-PBE0": 0.293, "r²SCAN": 0.292, "PBEsol": 0.296, "PBEsol on the mesh": 0.31}, "spin_in_its_sphere_in_HSE06": {"s": -0.008, "p": 0.057, "d": 0.137, "f": 0.002}, "isotropic_a_MHz": {"HSE06": 43.5, "DD-PBE0": 37.4, "r²SCAN": 43.0, "PBEsol": 18.7, "PBEsol on the mesh": 20.6}, "core's_part_of_a_in_HSE06_MHz": 3.94, "axial_b_MHz": {"HSE06": 10.5, "DD-PBE0": 9.06, "r²SCAN": 8.75, "PBEsol": 7.19, "PBEsol on the mesh": 6.87}, "principal_values_in_HSE06_MHz": [64.5, 35.1, 31.0], "axis_of_b_in_HSE06": "0.00 0.97 -0.24"}, {"nucleus": "¹³C", "count": 1, "role": "the one with the most spin in HSE06", "place_Å": "0.00 0.02 2.15", "neighbours": "3 Si at 1.85 to 1.86 Å and 1 Ag at 2.15 Å", "spin_on_each_atom": {"HSE06": 0.448, "DD-PBE0": 0.423, "r²SCAN": 0.429, "PBEsol": 0.359, "PBEsol on the mesh": 0.365}, "spin_in_its_sphere_in_HSE06": {"s": 0.015, "p": 0.238}, "isotropic_a_MHz": {"HSE06": 23.4, "DD-PBE0": 20.3, "r²SCAN": 36.3, "PBEsol": 16.0, "PBEsol on the mesh": 16.6}, "core's_part_of_a_in_HSE06_MHz": -24.6, "axial_b_MHz": {"HSE06": 20.3, "DD-PBE0": 19.2, "r²SCAN": 20.2, "PBEsol": 15.6, "PBEsol on the mesh": 16.0}, "principal_values_in_HSE06_MHz": [64.1, 4.19, 2.03], "axis_of_b_in_HSE06": "0.00 0.00 1.00"}, {"nucleus": "¹³C", "count": 2, "place_Å": "-1.76 -0.98 -0.72", "from_the_nearest_atom_with_the_most_spin_Å": 3.51, "neighbours": "3 Si at 1.85 to 1.86 Å and 1 Ag at 2.14 Å", "spin_on_each_atom": {"HSE06": 0.372, "DD-PBE0": 0.336, "r²SCAN": 0.344, "PBEsol": 0.276, "PBEsol on the mesh": 0.288}, "spin_in_its_sphere_in_HSE06": {"s": 0.011, "p": 0.2}, "isotropic_a_MHz": {"HSE06": 17.7, "DD-PBE0": 14.5, "r²SCAN": 27.9, "PBEsol": 10.5, "PBEsol on the mesh": 11.7}, "core's_part_of_a_in_HSE06_MHz": -20.8, "axial_b_MHz": {"HSE06": 17.1, "DD-PBE0": 15.4, "r²SCAN": 16.3, "PBEsol": 11.9, "PBEsol on the mesh": 12.5}, "principal_values_in_HSE06_MHz": [51.8, 1.71, -0.56], "axis_of_b_in_HSE06": "0.84 0.42 0.34"}, {"nucleus": "²⁹Si", "count": 1, "place_Å": "0.00 1.83 2.57", "from_the_nearest_atom_with_the_most_spin_Å": 1.85, "neighbours": "4 C at 1.85 to 1.88 Å", "spin_on_each_atom": {"HSE06": 0.008, "DD-PBE0": 0.009, "r²SCAN": 0.007, "PBEsol": 0.012, "PBEsol on the mesh": 0.012}, "spin_in_its_sphere_in_HSE06": {"s": -0.002, "p": -0.005, "d": 0.008}, "isotropic_a_MHz": {"HSE06": 10.7, "DD-PBE0": 9.29, "r²SCAN": 9.88, "PBEsol": 6.55, "PBEsol on the mesh": 6.32}, "axial_b_MHz": {"HSE06": 0.19, "DD-PBE0": 0.15, "r²SCAN": 0.15, "PBEsol": 0.06, "PBEsol on the mesh": 0.1}, "principal_values_in_HSE06_MHz": [11.0, 10.6, 10.3], "axis_of_b_in_HSE06": "0.00 -0.11 0.99"}, {"nucleus": "¹³C", "count": 4, "place_Å": "-4.66 -0.88 -0.63", "from_the_nearest_atom_with_the_most_spin_Å": 5.49, "neighbours": "4 Si at 1.87 to 1.89 Å", "spin_on_each_atom": {"HSE06": 0.035, "DD-PBE0": 0.035, "r²SCAN": 0.035, "PBEsol": 0.036, "PBEsol on the mesh": 0.035}, "spin_in_its_sphere_in_HSE06": {"s": 0.003, "p": 0.021}, "isotropic_a_MHz": {"HSE06": 6.44, "DD-PBE0": 5.88, "r²SCAN": 7.33, "PBEsol": 5.16, "PBEsol on the mesh": 5.59}, "core's_part_of_a_in_HSE06_MHz": -1.99, "axial_b_MHz": {"HSE06": 1.99, "DD-PBE0": 1.97, "r²SCAN": 2.04, "PBEsol": 1.93, "PBEsol on the mesh": 1.87}, "principal_values_in_HSE06_MHz": [10.4, 4.5, 4.4], "axis_of_b_in_HSE06": "0.96 0.23 0.13"}, {"nucleus": "¹³C", "count": 3, "place_Å": "-1.55 -0.88 4.44", "from_the_nearest_atom_with_the_most_spin_Å": 2.91, "neighbours": "4 Si at 1.88 to 1.89 Å", "spin_on_each_atom": {"HSE06": 0.034, "DD-PBE0": 0.035, "r²SCAN": 0.035, "PBEsol": 0.036, "PBEsol on the mesh": 0.035}, "spin_in_its_sphere_in_HSE06": {"s": 0.002, "p": 0.02}, "isotropic_a_MHz": {"HSE06": 6.06, "DD-PBE0": 5.63, "r²SCAN": 7.03, "PBEsol": 4.85, "PBEsol on the mesh": 4.76}, "core's_part_of_a_in_HSE06_MHz": -1.93, "axial_b_MHz": {"HSE06": 1.94, "DD-PBE0": 1.96, "r²SCAN": 2.03, "PBEsol": 1.94, "PBEsol on the mesh": 1.9}, "principal_values_in_HSE06_MHz": [9.93, 4.17, 4.07], "axis_of_b_in_HSE06": "-0.28 -0.16 0.95"}, {"nucleus": "²⁹Si", "count": 2, "place_Å": "-1.57 -0.88 2.55", "from_the_nearest_atom_with_the_most_spin_Å": 1.86, "neighbours": "4 C at 1.86 to 1.89 Å", "spin_on_each_atom": {"HSE06": 0.009, "DD-PBE0": 0.011, "r²SCAN": 0.008, "PBEsol": 0.013, "PBEsol on the mesh": 0.013}, "spin_in_its_sphere_in_HSE06": {"s": -0.002, "p": -0.004, "d": 0.009}, "isotropic_a_MHz": {"HSE06": 9.35, "DD-PBE0": 8.01, "r²SCAN": 8.34, "PBEsol": 5.15, "PBEsol on the mesh": 5.01}, "axial_b_MHz": {"HSE06": -0.41, "DD-PBE0": -0.44, "r²SCAN": -0.4, "PBEsol": -0.48, "PBEsol on the mesh": -0.5}, "principal_values_in_HSE06_MHz": [9.86, 9.67, 8.53], "axis_of_b_in_HSE06": "0.79 0.54 -0.27"}, {"nucleus": "²⁹Si", "count": 2, "place_Å": "1.54 -2.68 0.02", "from_the_nearest_atom_with_the_most_spin_Å": 3.77, "neighbours": "4 C at 1.88 to 1.90 Å", "spin_on_each_atom": {"HSE06": 0.003, "DD-PBE0": 0.004, "r²SCAN": 0.002, "PBEsol": 0.006, "PBEsol on the mesh": 0.007}, "spin_in_its_sphere_in_HSE06": {"s": -0.002, "p": -0.005, "d": 0.006}, "isotropic_a_MHz": {"HSE06": 8.41, "DD-PBE0": 6.93, "r²SCAN": 7.25, "PBEsol": 4.63, "PBEsol on the mesh": 4.17}, "axial_b_MHz": {"HSE06": 0.07, "DD-PBE0": 0.04, "r²SCAN": 0.11, "PBEsol": -0.01, "PBEsol on the mesh": 0.05}, "principal_values_in_HSE06_MHz": [8.55, 8.37, 8.32], "axis_of_b_in_HSE06": "0.81 0.16 -0.56"}], "agreement_between_methods": {"about": "Each is against HSE06. The overlap is 1 − Σ|s − s′|/Σ(|s| + |s′|) over all atoms, and is 1 where their spins are the same. The counts and the mean are over the shells above that have a principal value of 5 MHz or more in HSE06, and the mean is of the changes' sizes, in the principal value whose axis lies nearest to that of HSE06's largest.", "DD-PBE0": {"overlap_of_the_atoms'_spins": 0.95, "shells_with_the_same_sign_of_a": "8 of 8", "same_strongest_shell": false, "mean_change_in_the_largest_principal_value_percent": 11}, "r²SCAN": {"overlap_of_the_atoms'_spins": 0.95, "shells_with_the_same_sign_of_a": "8 of 8", "same_strongest_shell": false, "mean_change_in_the_largest_principal_value_percent": 12}, "PBEsol": {"overlap_of_the_atoms'_spins": 0.86, "shells_with_the_same_sign_of_a": "8 of 8", "same_strongest_shell": false, "mean_change_in_the_largest_principal_value_percent": 33}}, "host_crystal": {"space_group": "P6_3mc", "primitive_cell_Å": ["3.0779 0.0000 0.0000", "-1.5390 2.6655 0.0000", "0.0000 0.0000 10.0772"], "supercell_matrix": [[0, 4, 0], [2, -1, -1], [-5, -2, 0]], "nearest_image_Å": 12.3}, "run_times": ["a rough start in PBEsol or PBEsol+U, an HSE06 relaxation, and the couplings in HSE06 and then in the three other methods, and in PBEsol on a mesh, in VASP (160 atoms): 5,791 s on 16 vCPUs (AMD EPYC)."]}